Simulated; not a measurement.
{"formula": "Ba2ZnSb", "space_group": "Amm2", "property": "magnetic moments under pressure", "method": {"name": "r²SCAN+rVV10, from cells of slightly less and more volume with the shape and atoms relaxed, at 0 K", "program": "dft", "known_error": "In our tests of r²SCAN on three strongly magnetic metals, the net moment's fall with pressure was within 12% of the measured one in two of them, but three times too small in YFe₂, and in 29 crystals whose d ln m/d ln V was 1 or more, another meta-GGA found no magnetic order in half, and typically differed by a factor of two in the rest."}, "notes": ["The values leave out spin–orbit coupling.", "The remaining notes are on the crystal's structure and ground state.", "r²SCAN+rVV10 can give a metal moments that are too large, or that the real one lacks, and can choose the wrong order."], "caution": "The crystal's structure or ground state is in some doubt; see the notes after the results.", "structure": {"cell": {"a": 4.708, "b": 4.989, "c": 12.551}, "sites": [["Ba", "2a", 0, 0, 0], ["Ba", "2b", 0.5, 0, 0.2757], ["Zn", "2a", 0, 0, 0.7127], ["Sb", "2b", 0.5, 0, 0.5692]], "relaxed_in": "r²SCAN+rVV10", "starting_structure": "a calculated one from the Alexandria database"}, "values": {"log_moment_slope_with_log_volume": -0.97, "hydrostatic_bulk_modulus_GPa": 28.6}, "ground_state": {"method": "r²SCAN+rVV10", "program": "dft", "energy_above_hull_meV_per_atom": 135, "magnetic_order": "ferromagnetic", "kind_of_order_is_decided_in_this_method": false}, "notes_on_the_results": {"notes": ["With 2% less and more volume (steps of 0.02 in ln V), and the shape and atoms relaxed, in the same magnetic order, the pressure changes by +0.60 and −0.55 GPa, which is a bulk modulus of 28.6 GPa. Each 1% of volume changes a by 0.42%, b by 0.25% and c by 0.33%.", "The integral of the spin density's size, which is 0.17 μB per atom, changes by +1.82% when squeezed and by −2.06% when stretched, so d ln m/d ln V is −0.97. The net moment changes by +0.013 and −0.014 μB per formula unit.", "The remaining notes are on the crystal's structure and ground state.", "The magnetic order is undecided, since no order with opposed spins was tried."]}, "run_times": {"this_property": ["r²SCAN+rVV10 relaxation in a fixed cell, 8 runs (4 atoms, 1,440 k-points, spin-polarised): from 38 s (1 step) to 83 s (3 steps) on 16 vCPUs (Intel Xeon), summing to 7.6 min."]}}